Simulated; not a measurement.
{"material": "amorphous SiO₂/largely crystalline HfO₂ with an oxide layer of 50% Be and 50% Zr", "family": "dipole layers between amorphous silica and largely crystalline hafnia", "design": {"dopant": "Zr", "codopant": "Be", "share": 50}, "added_cations_1e14_per_cm2": {"Be": 3.63, "Zr": 3.63}, "method": "Learned potentials made this structure. NEP89 quenched the two films, and PET-MAD relaxed them, and then, with every mass set to 25 u, melted the middle of the stack at 5000 K, held it at 3200 K for 4.5 ps, cooled it to 1400 K in 9 ps and then to 100 K, and relaxed it. r²SCAN at 500 eV (PAW, Γ point, dipole correction) then relaxed it for up to 12 steps, towards 0.12 eV/Å. Atoms tagged 0 stayed where the potentials put them, and those tagged 2 moved as one body. The undoped stacks' and crystalline oxides' values were calculated beforehand in the DFT code, with the same PAW files. A threshold shift is the vacuum step of a blank, which is the same stack with a layer of HfO₂, less this stack's.", "check_against_measurements": "This method missed its check: for six elements, differences between mean shifts were 0.32 V off, where 0.25 was allowed and predicting no change gives 0.44. That supports a large change's direction, and not its size. The other quantities are unchecked. No measured shift was compared for Be. No measured shift was compared for Zr.", "limits": "There is no silicon channel, gate metal or fixed charge, and the layer was put at the interface by hand. The potentials have no explicit long-range electrostatics. PET-MAD's energies favour large dipoles more than r²SCAN's do, so it probably exaggerates differences between layers. The slab's free faces can set its gap. The melt's height is fixed by an assumed volume for each oxide, which the added thickness mostly repeats.", "note": "This is one small glass. Its step scatters from glass to glass by 0.6 to 1.2 V, depending on the layer, so only the mean of many is a prediction. A state's shares are as the DFT code divides it among the atoms, and another division would give other shares.", "zero_of_the_shifts": "The blank only adds HfO₂ to HfO₂, which should shift nothing, yet its vacuum step lies 0.26 ± 0.05 V from that of the stack with no layer, for an unknown cause. So the zero of these shifts is unsure by about that much, and those from the blank were mostly more negative than the measured ones.", "threshold_shift_of_all_cells_V": {"mean": 0.034, "standard_error": 0.067, "cells": 128, "mean_from_the_stack_with_no_layer": 0.299}, "r2SCAN": {"vacuum_step_hafnia_less_silica_eV": -1.589, "slab_gap_eV": 4.145, "highest_filled_state_shares": {"O": 0.92, "Si": 0.0, "Hf": 0.04, "Be": 0.03, "Zr": 0.0}, "lowest_empty_state_shares": {"O": 0.31, "Si": 0.01, "Hf": 0.13, "Be": 0.0, "Zr": 0.55}, "threshold_shift_V": -0.796, "largest_force_left_eV_per_angstrom": 0.069, "dopants": {"Be": {"effective_coordination_number": 3.24, "oxygen_bond_angstrom": 1.572, "share_of_its_oxygens_on_Si": 0.67, "share_of_its_oxygens_on_Hf": 0.33}, "Zr": {"effective_coordination_number": 4.53, "oxygen_bond_angstrom": 2.042, "share_of_its_oxygens_on_Si": 0.71, "share_of_its_oxygens_on_Hf": 0.29}}, "Si_O_Si_bridges": 39, "oxygens_on_one_Si": 18, "O_O_bonds": 0}, "structure_from_the_learned_potentials": {"cell_angstrom": [10.5, 10.5, 29.0], "elements": "O Si Si Si O O O Si O O O Si Si O Si O Si Si Si O Si O O Si O O O Si Si O O O O O Si O O Si O O Si O O O O Si O O Si O O O O Si O Si O O O Si Si O O Si O O O O O O O O Hf O O Hf O O O O Hf O O Hf Hf O Hf O O O Hf O Hf O O O O O Hf O Hf O O O Hf O O Hf O O Hf Hf O O Hf O O O O Hf Hf O O O O Hf O Hf O O Hf O O O Hf O O O Hf O Hf O O Hf O O Be Zr O Be O Be Zr O O Zr O Be O O O O O Zr", "tags": "11100011111001000110111001011001110001011000001100101011000001110010000121212211121221122211111221212111221211112122221122111122221211222222112111111111111111111111", "positions_angstrom": [[5.073, 3.439, 12.581], [4.228, 4.081, 13.813], [6.488, 7.243, 9.447], [1.159, 3.825, 6.255], [6.919, 7.622, 6.27], [6.469, 1.469, 6.492], [0.214, 4.106, 10.161], [0.622, 7.033, 12.328], [1.13, 2.732, 12.059], [8.002, 0.111, 11.495], [1.546, 10.242, 10.944], [8.874, 3.632, 6.58], [10.361, 4.846, 8.755], [6.579, 2.143, 10.998], [3.841, 4.795, 6.058], [1.033, 4.197, 7.841], [7.846, 0.888, 7.169], [7.105, 0.735, 10.294], [4.55, 9.408, 10.209], [4.77, 3.497, 5.659], [5.694, 6.243, 15.459], [4.872, 5.509, 14.286], [2.694, 0.056, 13.535], [8.081, 8.376, 7.154], [1.217, 0.791, 8.491], [1.666, 6.312, 11.293], [1.856, 8.238, 7.672], [8.136, 6.71, 11.872], [0.53, 0.003, 9.717], [8.982, 2.022, 6.873], [10.392, 9.069, 9.124], [2.805, 4.451, 13.17], [5.311, 7.993, 10.236], [4.748, 3.598, 17.996], [2.26, 1.358, 7.389], [3.602, 4.779, 7.658], [3.718, 9.927, 8.882], [0.479, 2.309, 13.5], [2.317, 4.683, 5.466], [9.65, 7.252, 11.618], [6.168, 2.256, 12.576], [7.567, 8.204, 8.714], [1.594, 2.268, 6.24], [10.159, 4.002, 5.628], [4.715, 6.122, 5.737], [6.066, 3.047, 6.543], [4.153, 2.863, 14.891], [5.699, 10.489, 10.239], [0.318, 7.854, 8.148], [0.245, 6.421, 8.921], [10.081, 1.159, 10.367], [8.157, 9.908, 6.613], [5.64, 0.877, 13.354], [4.162, 3.597, 8.6], [0.372, 6.109, 13.577], [8.596, 3.73, 12.899], [7.372, 3.883, 6.018], [3.384, 2.216, 8.201], [7.768, 0.681, 8.755], [3.17, 9.232, 7.506], [5.41, 7.195, 6.747], [3.707, 3.996, 10.095], [8.207, 5.268, 12.672], [2.299, 9.641, 12.247], [5.585, 6.609, 8.262], [2.811, 0.039, 6.612], [3.745, 9.266, 11.602], [9.612, 7.793, 7.027], [8.996, 4.578, 7.903], [4.389, 8.449, 6.815], [5.712, 3.369, 8.114], [10.03, 0.993, 13.143], [4.176, 0.05, 23.105], [4.283, 5.566, 19.392], [5.648, 0.051, 21.72], [2.974, 0.054, 19.301], [2.883, 8.808, 23.477], [8.168, 7.049, 21.526], [6.41, 7.679, 15.189], [7.132, 8.804, 20.011], [0.524, 1.912, 18.211], [8.171, 3.55, 21.527], [1.817, 7.023, 17.839], [4.176, 3.551, 23.108], [6.76, 5.303, 22.012], [4.717, 6.73, 16.765], [0.449, 5.31, 17.956], [5.643, 7.052, 21.718], [0.077, 1.8, 23.528], [0.076, 8.802, 23.531], [5.613, 1.756, 18.109], [7.341, 2.924, 17.672], [8.407, 3.536, 19.443], [6.911, 1.787, 19.885], [1.808, 5.335, 19.852], [2.922, 0.052, 21.52], [5.324, 8.799, 23.533], [1.801, 8.82, 19.845], [9.428, 3.55, 23.108], [6.613, 5.145, 16.196], [1.509, 5.305, 22.006], [4.135, 8.838, 18.609], [1.744, 1.782, 19.883], [9.487, 9.149, 19.055], [1.513, 1.802, 22.005], [0.392, 7.054, 21.715], [9.48, 5.275, 19.554], [6.763, 1.801, 22.013], [9.753, 7.034, 17.841], [6.678, 10.39, 17.868], [5.602, 8.722, 17.11], [8.371, 7.154, 19.335], [5.648, 3.552, 21.721], [9.711, 3.53, 17.773], [1.512, 8.803, 22.004], [0.397, 0.052, 21.715], [0.074, 5.302, 23.531], [5.321, 5.302, 23.534], [4.152, 0.852, 17.002], [3.202, 3.647, 19.398], [9.426, 7.051, 23.108], [8.174, 0.045, 21.528], [4.22, 1.664, 19.568], [5.173, 9.73, 15.304], [6.85, 7.285, 18.023], [8.061, 0.011, 19.442], [2.92, 3.553, 21.524], [9.43, 0.048, 23.107], [8.134, 5.303, 23.482], [8.137, 1.803, 23.483], [0.542, 8.624, 17.842], [2.88, 5.307, 23.477], [1.783, 3.519, 18.001], [1.1, 1.778, 14.884], [6.761, 8.801, 22.011], [2.916, 7.06, 21.522], [0.395, 3.553, 21.716], [2.884, 1.804, 23.477], [4.173, 7.053, 23.106], [5.324, 1.801, 23.534], [3.027, 7.103, 19.402], [9.483, 1.666, 19.496], [8.134, 8.8, 23.484], [5.839, 5.347, 18.032], [9.947, 3.631, 13.923], [1.471, 0.107, 17.924], [9.21, 1.045, 11.748], [2.184, 4.436, 11.305], [0.303, 9.147, 15.969], [10.371, 2.713, 10.841], [7.356, 6.342, 10.468], [8.69, 2.636, 16.988], [3.973, 0.871, 14.889], [9.043, 2.828, 11.647], [7.388, 2.85, 13.529], [6.67, 9.344, 13.795], [8.198, 10.022, 14.666], [0.165, 5.108, 14.626], [7.003, 5.17, 19.712], [1.332, 8.446, 12.757], [9.465, 1.308, 16.72], [7.27, 7.839, 12.634], [0.404, 5.14, 16.07], [10.025, 0.198, 15.137]]}, "structure_after_r2SCAN": {"cell_angstrom": [10.5, 10.5, 29.0], "elements": "O Si Si Si O O O Si O O O Si Si O Si O Si Si Si O Si O O Si O O O Si Si O O O O O Si O O Si O O Si O O O O Si O O Si O O O O Si O Si O O O Si Si O O Si O O O O O O O O Hf O O Hf O O O O Hf O O Hf Hf O Hf O O O Hf O Hf O O O O O Hf O Hf O O O Hf O O Hf O O Hf Hf O O Hf O O O O Hf Hf O O O O Hf O Hf O O Hf O O O Hf O O O Hf O Hf O O Hf O O Be Zr O Be O Be Zr O O Zr O Be O O O O O Zr", "tags": "11100011111001000110111001011001110001011000001100101011000001110010000121212211121221122211111221212111221211112122221122111122221211222222112111111111111111111111", "positions_angstrom": [[5.158, 3.619, 12.415], [4.263, 4.137, 13.665], [6.498, 7.226, 9.429], [1.159, 3.825, 6.255], [6.919, 7.622, 6.27], [6.469, 1.469, 6.492], [0.215, 4.129, 10.16], [0.767, 7.022, 11.954], [1.146, 2.732, 12.003], [7.941, 0.191, 11.526], [1.537, 10.222, 10.926], [8.874, 3.632, 6.58], [10.361, 4.846, 8.755], [6.603, 2.233, 10.842], [3.841, 4.795, 6.058], [1.033, 4.197, 7.841], [7.846, 0.888, 7.169], [7.08, 0.777, 10.25], [4.556, 9.396, 10.192], [4.77, 3.497, 5.659], [5.788, 6.348, 15.062], [4.762, 5.637, 14.058], [2.643, 0.064, 13.479], [8.081, 8.376, 7.154], [1.217, 0.791, 8.491], [1.911, 6.51, 10.911], [1.856, 8.238, 7.672], [8.229, 6.718, 11.701], [0.524, -0.001, 9.701], [8.982, 2.022, 6.873], [10.392, 9.069, 9.124], [2.794, 4.371, 13.098], [5.345, 7.996, 10.238], [5.117, 3.653, 17.405], [2.26, 1.358, 7.389], [3.602, 4.779, 7.658], [3.718, 9.927, 8.882], [0.519, 2.33, 13.446], [2.317, 4.683, 5.466], [9.737, 7.275, 11.421], [6.181, 2.389, 12.411], [7.567, 8.204, 8.714], [1.594, 2.268, 6.24], [10.159, 4.002, 5.628], [4.715, 6.122, 5.737], [6.066, 3.047, 6.543], [4.281, 2.895, 14.717], [5.698, 10.492, 10.268], [0.318, 7.854, 8.148], [0.245, 6.421, 8.921], [10.067, 1.154, 10.336], [8.157, 9.908, 6.613], [5.604, 1.004, 13.1], [4.162, 3.597, 8.6], [0.605, 5.686, 12.823], [8.628, 3.779, 12.821], [7.372, 3.883, 6.018], [3.384, 2.216, 8.201], [7.768, 0.681, 8.755], [3.17, 9.232, 7.506], [5.41, 7.195, 6.747], [3.669, 3.984, 10.089], [8.299, 5.331, 12.59], [2.302, 9.612, 12.209], [5.585, 6.609, 8.262], [2.811, 0.039, 6.612], [3.765, 9.267, 11.594], [9.612, 7.793, 7.027], [8.996, 4.578, 7.903], [4.389, 8.449, 6.815], [5.712, 3.369, 8.114], [10.073, 1.02, 13.055], [4.651, 0.156, 22.489], [4.795, 5.581, 18.906], [6.123, 0.157, 21.104], [3.43, 0.211, 18.651], [3.358, 8.913, 22.861], [8.644, 7.155, 20.91], [6.417, 7.794, 14.724], [7.584, 8.936, 19.367], [0.955, 2.021, 17.514], [8.647, 3.656, 20.911], [2.296, 7.097, 17.269], [4.651, 3.656, 22.492], [7.235, 5.409, 21.395], [5.034, 6.766, 16.515], [0.932, 5.41, 17.378], [6.118, 7.157, 21.102], [0.552, 1.906, 22.912], [0.552, 8.907, 22.914], [6.038, 1.874, 17.679], [7.68, 3.233, 17.174], [8.936, 3.665, 18.88], [7.414, 1.889, 19.282], [2.291, 5.421, 19.24], [3.398, 0.157, 20.903], [5.799, 8.905, 22.917], [2.295, 8.911, 19.217], [9.903, 3.656, 22.492], [6.854, 5.261, 15.566], [1.985, 5.411, 21.39], [4.643, 8.928, 18.133], [2.216, 1.909, 19.204], [9.961, 9.22, 18.563], [1.988, 1.908, 21.388], [0.867, 7.159, 21.099], [10.009, 5.34, 18.99], [7.238, 1.906, 21.397], [10.22, 7.117, 17.321], [7.052, 10.534, 17.326], [6.08, 8.791, 16.692], [8.824, 7.254, 18.762], [6.123, 3.657, 21.105], [10.124, 3.618, 17.077], [1.987, 8.909, 21.387], [0.872, 0.158, 21.098], [0.55, 5.408, 22.914], [5.796, 5.408, 22.918], [4.348, 0.916, 16.806], [3.61, 3.736, 18.808], [9.901, 7.157, 22.491], [8.649, 0.15, 20.911], [4.727, 1.8, 19.158], [5.358, 9.882, 15.008], [7.355, 7.315, 17.411], [8.578, 0.146, 18.802], [3.396, 3.659, 20.908], [9.906, 0.154, 22.491], [8.61, 5.409, 22.865], [8.612, 1.909, 22.866], [1.018, 8.682, 17.378], [3.356, 5.412, 22.861], [2.206, 3.63, 17.367], [1.101, 1.847, 14.874], [7.237, 8.907, 21.395], [3.392, 7.166, 20.905], [0.871, 3.659, 21.099], [3.36, 1.909, 22.86], [4.648, 7.158, 22.49], [5.8, 1.906, 22.917], [3.589, 7.173, 18.766], [10.007, 1.842, 18.955], [8.61, 8.906, 22.868], [6.324, 5.312, 17.507], [9.96, 3.63, 13.865], [1.826, 0.178, 17.312], [9.201, 1.112, 11.695], [2.145, 4.558, 11.255], [0.534, 9.111, 15.52], [10.417, 2.716, 10.822], [7.396, 6.257, 10.36], [8.985, 2.745, 16.487], [4.066, 0.903, 14.691], [9.061, 2.848, 11.587], [7.398, 2.904, 13.414], [6.739, 9.494, 13.371], [8.22, 9.946, 14.466], [0.418, 5.061, 14.16], [7.517, 5.302, 19.168], [1.369, 8.359, 12.678], [9.496, 1.24, 16.494], [7.391, 7.923, 12.338], [0.887, 5.374, 15.482], [10.036, 0.104, 14.922]]}, "run_times": ["melt and quench of 2 cells with the learned potential PET-MAD, 64 runs (164 atoms): 2,131 to 5,766 s each on 4 vCPUs (AMD EPYC, Intel Xeon).", "r²SCAN relaxation, 128 runs (164 atoms): 101 to 643 s each on 16 vCPUs (AMD EPYC, Intel Xeon).", "HSE06 single point, 4 runs (164 atoms): 531 to 794 s each on 16 vCPUs (AMD EPYC, Intel Xeon)."]}